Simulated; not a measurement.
{"formula": "MgNi4O8", "space_group": "R-3m", "property": "pair of antisites", "of": {"defect": "Mg and Ni on each other's sites", "charge": 0}, "method": {"name": "r²SCAN+U (U = 2.4 eV on Ni) supercell, relaxed in a fixed cell", "program": "dft", "known_error": "It wasn't checked against measurement; in our tests larger cells changed it by up to 0.52 eV, and may change it by more where the two atoms aren't neighbours or leave their sites."}, "notes": ["Two nearby atoms of unlike elements, from among Mg and Ni, were exchanged in an antiferromagnetic supercell of 104 atoms that repeats every 11.3 Å, and all atoms were relaxed in the fixed cell.", "Only the neutral defect was calculated, though in a crystal with a gap a charged one may cost less.", "An element's sites are numbered in the order in which the structure lists them.", "The remaining notes are on the crystal's structure and ground state.", "In our tests on oxides of divalent Mn or Ni, the gap in r²SCAN with a U was mostly too narrow, by up to 1.8 eV.", "r²SCAN+U can choose the wrong magnetic order, or give one to a crystal that really has none."], "caution": "Some of these results are doubtful; see the notes after them.", "structure": {"cell": {"a": 5.65, "c": 14.648}, "sites": [["Mg", "3a", 0, 0, 0], ["Ni", "3b", 0, 0, 0.5], ["Ni", "9d", 0.5, 0, 0.5], ["O", "6c", 0, 0, 0.2312], ["O", "18h", 0.154, 0.846, 0.098]], "relaxed_in": "r²SCAN+U (U = 2.4 eV on Ni)", "starting_structure": "a calculated one from the Materials Project"}, "values": {"energy_to_exchange_two_nearby_atoms_eV": -0.04}, "ground_state": {"method": "r²SCAN+U", "program": "dft", "energy_above_hull_meV_per_atom": 55, "magnetic_order": "antiferromagnetic"}, "notes_on_the_results": {"notes": ["The cheapest pair is Mg–Ni1 (4.07 Å), whose exchange takes −0.04 eV. Since that is below zero, the crystal is lower with some atoms exchanged than in this order.", "The mean distance to the atoms that were nearest to each site goes from 2.08 to 2.07 Å with Ni on Mg's site (6 O) and from 2.02 to 2.03 Å with Mg on Ni1's site (6 O).", "The exchanged atoms' moments: Ni +1.7 μB, against +1.7 on its own site. Each is counted in a sphere whose size follows the atom's shortest bond, so part of a change can come from that. The crystal's gap in r²SCAN+U is 0.78 eV, and the swap leaves no level deep in it, and no free electrons or holes.", "With a U, electrons can settle in several states. Those beside the swap weren't fully searched, and no start moved an electron between atoms, so a lower state may have been missed.", "A learned potential (PET-OMat) gave DFT its first guess, and found no other low minimum by pushing the atoms around this pair, leaving aside any in which it goes back. Further pairs were relaxed only with that potential, which puts Mg–Ni2 (2.94 Å) and another Mg–Ni2 (2.94 Å) higher, though it can misrank them."]}, "run_times": {"this_property": ["The learned potential PET-OMat, relaxations of a supercell with an antisite pair (104 atoms, 3 defect positions): 55 s on 16 vCPUs (AMD EPYC).", "r²SCAN+U relaxation in a fixed cell, 2 runs (104 atoms, 2×2×2 k-mesh, spin-polarised, 4 steps): 62 to 66 s each on 16 vCPUs (AMD EPYC).", "r²SCAN+U single point, 3 runs (spin-polarised): from 28 s (26 atoms, 200 k-points) to 5.0 min (104 atoms, 50 k-points) on 16 vCPUs (AMD EPYC), summing to 6.3 min.", "r²SCAN+U single point (26 atoms, 32 k-points, spin-polarised): 35 s on 4 vCPUs (Intel Xeon).", "Together these used 2.5 vCPU-hours.", "Its runs, timed or not, include those on the perfect crystal."]}}